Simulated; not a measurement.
{"formula": "TaRuPdPt", "space_group": "Pmmm", "property": "plasma frequency and Fermi velocity", "method": {"name": "r²SCAN", "program": "The DFT code and BoltzTraP2 26.3.1", "known_error": "In our tests on 28 metals, its plasma frequencies missed the measured ones by 13% in the median and were mostly too high, most of all in the magnets Fe and FeSn, at 1.7 and 2.6 times the measured."}, "notes": ["BoltzTraP2 interpolated the bands from 539 irreducible k-points. The sums over the Fermi surface are at 300 K, without spin–orbit coupling. The plasma frequency is Drude's, unscreened. All electrons are taken to have one mean free path λ, which isn't calculated. Correlations that make electrons heavier are left out."], "values": {"plasma_frequency_eV": 4.5, "rms_fermi_velocity_1e5_m_per_s": 4.19, "resistivity_times_mean_free_path_1e-16_ohm_m2": 11.6, "lowest_plasma_frequency_eV": 3.85, "highest_plasma_frequency_eV": 5.55, "resistivity_times_mean_free_path_along_best_axis_1e-16_ohm_m2": 6.99, "resistivity_times_mean_free_path_along_worst_axis_1e-16_ohm_m2": 17.5}, "structure": {"cell": {"a": 3.824, "b": 3.879, "c": 4.046}, "sites": [["Ta", "1a", 0, 0, 0], ["Ru", "1f", 0.5, 0.5, 0], ["Pd", "1g", 0, 0.5, 0.5], ["Pt", "1d", 0.5, 0, 0.5]], "relaxed_in": "r²SCAN", "starting_structure": "a calculated one from the Alexandria database"}, "ground_state": {"method": "r²SCAN", "program": "dft", "energy_above_hull_meV_per_atom": 55, "magnetic_order": "none"}, "notes_on_the_results": {"notes": ["The plasma frequency is 5.55 eV along c, 3.89 along a and 3.85 along b, with a root mean square of 4.50. On their own k-mesh, these sums have 0.66 states per eV and atom at the Fermi level.", "The resistivity times λ is 6.99 × 10⁻¹⁶ Ω m² along c, 17.0 along a and 17.5 along b, with a harmonic mean of 11.6."]}, "run_times": {"this_property": ["r²SCAN single point with band energies, 3 runs (4 atoms, 686 k-points): from 13 s (bands at 219 k-points) to 16 s (bands at 320 k-points) on 4 vCPUs (AMD EPYC), summing to 44 s.", "BoltzTraP2, band interpolation and Boltzmann transport, 2 runs (4 atoms): 11 s (6 bands, 539 irreducible k-points) and 13 s (7 bands, 219 irreducible k-points) on 4 vCPUs (AMD EPYC).", "Together these used 4.5 vCPU-minutes."]}}